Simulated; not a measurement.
{"formula": "La3Ni2Rh7", "space_group": "R-3m", "property": "optical response and colour of a metal", "method": {"name": "r²SCAN", "program": "dft", "known_error": "In our tests on 21 metals, its reflectance near 633 nm missed the measured one by 4 percentage points in the median, but by 19 to 28 in copper, TiN and AuAl₂, and in an earlier test by 38 in VN."}, "notes": ["The spectrum is that of independent particles, without local fields or spin–orbit coupling. The free electrons' damping isn't calculated, but taken as 0.1 eV. The transitions between bands are smeared by 0.1 eV, and their lifetimes, which would smooth peaks and dips, are left out.", "A reflectance is a flat surface's at normal incidence, and the colour is that of its mirror reflection in daylight. They and ε are means over polarisations. The film is free-standing and has that mean ε, and the sunlight is AM1.5G. The sphere is far smaller than the wavelength, and a value for a range is a mean over photon energy.", "r²SCAN misplaces the f levels of La, so the transitions from or to them are unreliable.", "The lowest plasmon is taken as the first energy at which ε₁ rises through zero with an ε₂ under 2, or under 5 if that zero is sharp. The strongest peak of energy loss can lie far higher. Over 8 eV ε₁ often grazes zero, so the plasmon can be many eV wide, and another zero could have counted. Its energy hasn't been tested against measurement."], "values": {"unscreened_plasma_energy_of_free_electrons_eV": 3.11, "least_unscreened_plasma_energy_over_polarisations_eV": 2.64, "polarisation_of_plasmon_and_onset": "across c", "lowest_plasmon_eV": 10.32, "interband_onset_eV": null, "reflectance_percent": {"450 nm": 57, "550 nm": 61, "633 nm": 65, "650 nm": 66}, "permittivity_at_633_nm": {"ε1": -8.7, "ε2": 26}, "interband_ε2": {"0.5 eV": 84, "0.75 eV": 67, "1 eV": 52, "1.25 eV": 50, "1.5 eV": 44, "2 eV": 25, "3 eV": 17, "5 eV": 8.2}, "plasmonic_quality_−ε1/ε2_at_633_nm": 0.33, "colour_CIELAB": {"L*": 82, "a*": 2, "b*": 4, "C*": 4}, "sunlight_absorbed_by_an_opaque_piece_percent": 35, "daylight_through_a_10_nm_film_percent": 19, "width_of_hyperbolic_range_eV": 0.0, "absorption_of_a_small_sphere_in_water_um2_per_um3": {"400 to 700 nm": 13, "700 to 1350 nm": 3.2}, "mean_interband_ε2_from_800_to_2500_nm": 58}, "structure": {"cell": {"a": 5.313, "c": 25.635}, "sites": [["La", "3a", 0, 0, 0], ["La", "6c", 0, 0, 0.1387], ["Ni", "6c", 0, 0, 0.3331], ["Rh", "3b", 0, 0, 0.5], ["Rh", "18h", 0.1663, 0.8337, 0.2553]], "relaxed_in": "r²SCAN", "starting_structure": "a calculated one from the Open Quantum Materials Database"}, "ground_state": {"method": "r²SCAN", "program": "dft", "energy_above_hull_meV_per_atom": 5, "magnetic_order": "none"}, "notes_on_the_results": {"notes": ["The free electrons' plasma energy is 3.11 eV (3.3 across c and 2.6 along c). The plasmon is given for light polarised across c, where the crystal conducts best. That polarisation's ε₁ first rises through zero at 1.04 eV, but with an ε₂ of 49 that is too damped to count as a plasmon. The lowest zero that is sharp, or has little loss, is the plasmon at 10.32 eV.", "For light polarised across c, the ε₂ of the transitions between bands is already over 1 at 0.3 eV, the lowest energy that is looked at, so no onset is given. A clear window, in which it stays under 1 just above the plasmon, is looked for only where the plasmon lies under 5 eV.", "At 633 nm, depending on the polarisation, it reflects 62% across c and 71% along c, a contrast of 9 points.", "The absorption of a small sphere of it in water has no strong, clear peak between 0.5 and 5 eV, but rises to 65 μm² per μm³ by 5 eV. The sphere's plasmon needs ε₁ near −3.5 and a small ε₂.", "From 0.70 eV to 1.03 eV, ε₁ is negative for one polarisation and positive for another, and that is the widest of several such stretches. But to count as hyperbolic it has to be larger in size than ε₂ in both, and no such range is 0.05 eV wide. Within that stretch it comes nearest at 0.86 eV, where ε is −8.6 + 57i across c and 8.6 + 57i along c."]}, "run_times": {"this_property": ["r²SCAN single point with independent-particle optics (12 atoms, 256 k-points, 239 bands, k·p interpolation between the k-points): 2.9 min on 4 vCPUs (AMD EPYC)."]}}